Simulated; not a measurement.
{"material": "amorphous Si₆₆Al₂₆Ba₈ oxynitride with 34% N", "nominal_atomic_percent": {"Al": 10.28, "Ba": 3.16, "N": 20.56, "O": 39.91, "Si": 26.09}, "how_its_cells_were_made": "The learned potential PET-MAD-S 1.6 cooled 6 melts of about 98 atoms (starting temperature 3700 to 4300 K) at 82 to 95 K/ps, with its pressure corrected to DFT's, to 45% of their starting temperature, and then to 300 K in a few ps. VASP, in r²SCAN+rVV10 without spin, then relaxed each glass's atoms and volume at 0 K. Springs kept the hot anions from pairing. So fast a quench leaves more disorder than a real glass has, and the composition may really crystallise or unmix.", "cell": "Number 5 of 6. One cell's values scatter about the glass's.", "atoms_in_the_cell": {"Al": 10, "Ba": 3, "N": 20, "O": 38, "Si": 25}, "structure": {"method": "A learned potential's quench, last relaxed in r²SCAN+rVV10 by our DFT code.", "cubic_cell_side_angstrom": 10.915, "positions_angstrom": {"Al": [[5.39, 3.62, 2.46], [9.86, 2.81, 0.25], [7.62, 3.16, 4.9], [3.62, 3.72, 8.49], [9.1, 0.14, 4.09], [9.11, 3.62, 8.44], [5.16, 6.3, 0.74], [10.57, 8.92, 3.98], [3.15, 5.0, 4.29], [6.03, 2.2, 7.79]], "Ba": [[8.0, 6.53, 2.62], [10.49, 9.45, 10.72], [2.28, 1.7, 1.45]], "N": [[3.34, 10.27, 8.21], [1.22, 8.34, 3.38], [2.38, 0.07, 3.51], [10.17, 10.0, 5.57], [5.9, 10.05, 6.98], [3.56, 7.97, 7.39], [3.56, 1.71, 5.48], [4.62, 1.85, 9.14], [0.77, 9.13, 7.89], [7.66, 10.22, 4.89], [10.82, 0.99, 7.46], [6.79, 6.16, 10.73], [0.02, 3.19, 9.22], [2.12, 5.45, 2.82], [0.49, 3.86, 0.8], [9.23, 1.88, 4.65], [4.05, 10.76, 0.01], [7.74, 4.89, 8.31], [5.53, 8.18, 0.7], [6.35, 1.8, 5.98]], "O": [[2.2, 4.16, 5.45], [1.88, 1.02, 9.58], [3.67, 9.77, 5.56], [3.29, 5.31, 7.83], [6.97, 4.54, 5.71], [5.19, 0.4, 4.3], [8.54, 4.11, 3.62], [5.65, 6.36, 7.17], [10.68, 6.05, 2.45], [4.88, 2.49, 1.19], [5.33, 3.81, 7.61], [8.3, 8.34, 0.35], [8.02, 10.5, 8.83], [6.52, 8.42, 9.13], [9.43, 1.21, 10.37], [8.2, 8.59, 7.09], [9.6, 3.32, 6.76], [1.31, 10.27, 1.26], [8.7, 3.96, 10.41], [2.62, 3.63, 9.97], [6.11, 3.7, 10.26], [0.84, 1.99, 5.38], [2.19, 2.63, 7.57], [3.47, 8.95, 2.05], [6.78, 1.15, 10.71], [9.18, 7.89, 4.59], [0.21, 3.51, 3.38], [3.88, 6.2, 5.28], [1.15, 5.8, 9.82], [2.35, 8.2, 9.82], [4.23, 3.53, 3.84], [6.37, 2.64, 3.63], [9.83, 10.08, 2.9], [5.56, 5.28, 2.12], [1.38, 7.33, 0.95], [7.73, 2.12, 8.48], [9.37, 2.25, 1.87], [3.59, 6.1, 0.04]], "Si": [[4.27, 9.48, 7.03], [1.12, 4.2, 10.15], [0.97, 1.92, 8.54], [0.1, 10.28, 7.0], [5.07, 2.22, 4.71], [3.49, 0.17, 4.68], [8.02, 0.99, 9.66], [0.68, 4.63, 2.31], [6.35, 0.09, 5.56], [4.01, 6.4, 6.88], [4.36, 9.36, 0.78], [8.67, 9.04, 5.62], [3.53, 0.46, 9.46], [2.04, 9.66, 2.55], [1.24, 6.9, 2.52], [2.22, 2.66, 5.88], [7.31, 4.79, 9.96], [5.54, 2.22, 10.63], [10.3, 2.05, 6.07], [6.5, 5.0, 7.17], [2.36, 8.81, 8.32], [7.13, 9.38, 8.03], [9.6, 2.95, 3.28], [2.21, 6.78, 10.58], [6.93, 7.87, 10.63]]}}, "density": {"method": "The volume that VASP's r²SCAN+rVV10 gave after the learned potential's quench.", "known_error": "It was 4% from the measured density (root mean square) in 45 oxide glasses and dense films.", "g_per_cm3": 2.9}, "thermal_conductivity": {"method": "Calculated by the harmonic theory of Allen and Feldman, in r²SCAN+rVV10 without spin, by our plane-wave PAW DFT code. That relaxed the cell's atoms again at its volume, to 0.003 eV/Å, and found its force constants by perturbation theory, at 500 eV and Γ. They were interpolated to 4×4×4 wavevectors, with the long-ranged forces of the Born charges. A mode's diffusivity sums its couplings to the others by the heat flux, and we gave that sum's delta function a Gaussian's standard deviation of 1.6 meV, which is four spacings of the lower half of the modes. The modes have Bose–Einstein statistics, and the structure is frozen at every temperature. Anharmonicity, the long free paths of sound waves, any electrons' heat and a film's interfaces are left out.", "known_error": "It usually reads low, and it failed its check on films. For about 55 bulk oxide glasses at room temperature, it gave a median 0.8 of the measured value, and 0.65 to 1.1 for eight in ten. About a quarter of those were measured as diffusivities, which we multiplied by our own heat capacities. For 19 oxide and nitride films the median was 0.8 too, but that range was 0.5 to 1.6, and it predicted the changes between one laboratory's films no better than assuming none. In–Zn and In–Ga–Zn oxides read 0.45 to 0.75, and no oxide of Hf or Zr could be checked. Other temperatures are nearly unchecked, and the cold values can be much lower still, as Si₃N₄'s was at 100 K.", "at_300_k_w_per_m_k": 0.881, "along_x_y_and_z_at_300_k_w_per_m_k": [0.85, 0.892, 0.902], "by_temperature_w_per_m_k": {"100 K": 0.374, "150 K": 0.561, "200 K": 0.701, "250 K": 0.804, "300 K": 0.881, "400 K": 0.986, "500 K": 1.05, "600 K": 1.09}}, "dielectric_response": {"method": "Perturbation theory in r²SCAN+rVV10 by our DFT code, on a shifted 2×2×2 mesh, with the ions' part from the harmonic modes at Γ. One soft mode can dominate that part in a cell.", "known_error": "These weren't themselves checked against measurements. In 356 oxide cells both constants were a median 2% above those of a method in VASP, whose static constant erred by about 25% against measured oxides. That one was 1.6 to 1.8 times too high for five of nine films with much La or Zr, and only 0.4 to 0.6 of the four highest measured constants, those of Nb₂O₅, SrTa₂O₆, LaLuO₃ and a bismuth borate.", "electronic_dielectric_constant": 2.87, "static_dielectric_constant": 6.52, "mean_born_charges_e": {"Al": 2.71, "Ba": 2.68, "N": -2.13, "O": -1.81, "Si": 3.05}}, "run_times": ["r²SCAN+rVV10 relaxation, perturbation theory with a field and Allen–Feldman sums in our DFT code (96 atoms): 364 s on 16 vCPUs (AMD EPYC)."]}